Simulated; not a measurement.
{"subject": "Diffusion of one Re adatom on Si(111), with one F on each top Si atom", "series": ["Adatoms on Si(111), with one F on each top Si atom, in which the adatom changes"], "substrate": "The cell has F₉H₉Si₅₄ and one adatom, in 11.53 × 11.53 Å at 120°, and is 25.6 Å high. The slab was cut from the bulk crystal, with 3 bilayers and an H-capped back. The lowest bilayer and its H are held. Its lattice constants are r²SCAN+rVV10's. The full, ordered layer is an idealised ending. The clean slab was relaxed in each semilocal method, also from one random shake, which found nothing lower by over 0.02 eV.", "method": {"r²SCAN+rVV10": "Plane-wave PAW in the DFT code, with a cutoff of 570 eV (the middle of a smooth one), 2 × 2 k-points centred on Γ, Gaussian smearing of 0.01 eV extrapolated to zero, and a dipole correction. Spin is collinear, with a free moment. Each site and saddle is converged to 0.03 eV/Å on DFT's own forces, and each saddle's DFT curvature along its path is negative or nearly zero, unless a doubt says otherwise. Forces had an SCF tolerance of 1e-6 eV an atom, which is looser than the default. Each energy had the default, and the program's search for lower electronic states.", "rev-vdW-DF2": "Converged in the same way in the same cell, with a cutoff of 510 eV. Its points began at r²SCAN+rVV10's, and it had no search of its own for other sites or paths.", "PBEsol": "Converged in the same way in the same cell, with a cutoff of 510 eV. r²SCAN+rVV10's points didn't give its barriers, so it had a search of its own, from those paths.", "HSE06+D3(BJ)": "Single points on r²SCAN+rVV10's structures, at 510 eV, with the search for lower electronic states. D3 has its published weights, under which its coefficients can jump along a path, so the barriers are HSE06's without it. Only each route's highest saddle was repeated.", "search": "The learned potential PET-MAD-S v1.6.0, corrected to this case's 77 r²SCAN+rVV10 points, proposed the structures. From 8 unlike places it found 2 sites and traced 3 paths between sites. Exchange with the surface's atoms isn't covered. Every energy here is DFT's, but which sites a saddle joins, and the stability of each point in other directions, rest on that corrected potential. Two uncorrected potentials also relaxed starts on and between the surface's caps, and gave no new low site. Its last rounds also let routes stop at minima beneath the surface that lie above the lowest site, and those then count among its sites.", "left_out": "The energies have no zero-point or thermal part, and no spin–orbit coupling. The cell is neutral, and the surface has no defects but those named."}, "known_errors": ["Against 87 measured barriers on flat faces, mostly of metals, r²SCAN+rVV10's median error is 26% (0.08 eV), more often too high than too low, which misses our mark of 20%. Between cases that share an adatom or a substrate and differ by over 0.1 eV, it has the right order in 169 of 186 pairs, with a mean error of 47% of the mean difference. The measurements have errors too, and those of different laboratories sometimes differ severalfold. Only 9 of them aren't on metals (Ge(001), Si(001), TiO2(110), graphene), and there the median error is 31% (0.09 eV), or 26% in PBEsol.", "Against 26 measured adsorption energies of metal atoms, nearly all on metals, r²SCAN+rVV10's median error is 26% (0.53 eV; always guessing the measured median gives 15%), and it binds too strongly in 21. That misses our mark of 10%.", "A harder search from other starts, begun on another potential, was made for 19 random cases of this sort (4 slower ones, on the less symmetric faces above all, had not ended, and may do worse). It changed 1 of 18 barriers by over 0.03 eV (+0.12 eV), and 3 more had a value in only one of the searches. Rearranged structures are only met by chance, and it met one over 0.1 eV below the usual search's lowest in 4 of those cases. In one its lowest site was 0.1 eV (3%) lower.", "Thicker or wider slabs of this sort weren't tried with an adatom."], "meanings": "An adsorption energy is from the clean slab and the free atom, and is negative where the atom binds. A barrier for hopping is the highest saddle on the lowest route that was found from the adatom's lowest site to a copy of it, less that site's energy. A structure counts as rearranged, and not as a site, if an atom of the slab has left its place, or if the adatom lies over 2 Å below where it would touch the slab from above (by covalent radii). The capping F isn't counted in that height, so a site may lie between the caps or under them. At a site no such F has come off the slab.", "doubts": ["Some of these results are doubtful; see the notes after them."], "energies_eV": {"barrier for hopping, in the easiest direction": {"r²SCAN+rVV10": 2.013, "rev-vdW-DF2": 2.1, "PBEsol": 2.38, "HSE06": 1.964}, "adsorption energy": {"r²SCAN+rVV10": -3.805, "rev-vdW-DF2": -4.079, "PBEsol": -5.041, "HSE06+D3(BJ)": -3.166}, "adsorption energy in the rearranged structure": {"r²SCAN+rVV10": -4.799}}, "agreement_between_methods": ["The barrier for hopping spans 0.416 eV among these 4 methods, or 20% of their mean size.", "The adsorption energy spans 1.875 eV among these 4 methods, or 47% of their mean size.", "They agree on the sign of each energy that more than one of them gives."], "routes_in_r²SCAN+rVV10": {"barrier for hopping, in the easiest direction": "Routes of this height span the whole plane. On the corrected potential one of them has 3 moves, of 0.3, 2.1 and 2.1 Å, and advances by (-1.9, -3.3) Å."}, "sites_and_saddles_in_r²SCAN+rVV10": {"lowest site": {"nearest_neighbours_A": "1 Si at 2.29, 2 Si at 2.37, 1 Si at 2.46, 2 Si at 2.53", "height_over_the_clean_slab's_outermost_atom_A": -1.25, "most_displaced_atom_of_the_slab": "F, by 1.18 Å, with its neighbours 1 Si at 1.60 Å", "adatom's_Bader_charge_e": -0.74, "adatom's_Hirshfeld_moment_muB": 0.63, "cell's_moment_muB": 1.0, "highest_filled_and_lowest_empty_level_at_the_sampled_k_points_from_the_vacuum_eV": {"r²SCAN+rVV10": [-6.12, -5.91], "HSE06+D3(BJ)": [-6.4, -5.78]}, "atoms_around_the_adatom_A": "Re 0.00 0.00 0.00; Si -1.68 -0.97 -1.21; Si -1.82 1.51 0.18; Si 0.40 -2.33 0.18; Si 2.13 1.23 -0.15; Si 2.03 -1.04 -1.09; Si 0.11 2.28 -1.09; F 2.50 1.45 1.40; F 0.95 -2.96 1.55; F -2.09 2.30 1.55; Si -1.74 -1.01 -3.54; Si -3.59 -2.07 -0.38; Si 2.10 -1.01 -3.45; Si 0.18 2.32 -3.45"}, "saddle of the hop": {"energy_over_the_lowest_site_eV": 2.013, "nearest_neighbours_A": "1 Si at 2.22, 1 Si at 2.31, 1 Si at 2.39", "height_over_the_clean_slab's_outermost_atom_A": -0.59, "most_displaced_atom_of_the_slab": "F, by 1.38 Å, with its neighbours 1 Si at 1.63 Å", "adatom's_Hirshfeld_moment_muB": 0.9, "cell's_moment_muB": 1.0, "highest_filled_and_lowest_empty_level_at_the_sampled_k_points_from_the_vacuum_eV": {"r²SCAN+rVV10": [-5.69, -5.22], "HSE06+D3(BJ)": [-5.96, -5.03]}, "adatom's_rough_share_of_the_motion_along_the_path": 0.77, "atoms_around_the_adatom_A": "Re 0.00 0.00 0.00; Si 1.39 -0.61 -1.62; Si -1.02 -1.95 -0.72; Si 1.05 1.90 -0.98; F 1.08 2.26 0.63; Si -2.49 -0.47 -1.75; F -1.74 -2.48 0.64; Si -2.47 1.72 -0.96; F -2.52 1.84 0.65; Si -0.74 3.00 -1.88; Si 3.33 -1.64 -0.97; F 3.43 -1.70 0.63"}, "other site 1": {"energy_over_the_lowest_site_eV": 1.065, "nearest_neighbours_A": "1 Si at 2.11, 3 Si at 2.41", "height_over_the_clean_slab's_outermost_atom_A": -0.82, "most_displaced_atom_of_the_slab": "F, by 1.28 Å, with its neighbours 1 Si at 1.62 Å", "adatom's_Bader_charge_e": -1.24, "adatom's_Hirshfeld_moment_muB": 0.63, "cell's_moment_muB": 1.0, "highest_filled_and_lowest_empty_level_at_the_sampled_k_points_from_the_vacuum_eV": {"r²SCAN+rVV10": [-5.77, -5.52]}, "atoms_around_the_adatom_A": "Re 0.00 0.00 0.00; Si -0.12 0.07 -2.10; Si 2.07 -1.20 -0.26; Si -0.10 2.39 -0.34; Si -2.12 -1.11 -0.34; F -0.09 3.25 1.03; F -2.86 -1.54 1.03; F 2.94 -1.70 1.01; Si 3.74 0.02 -1.47; Si 1.85 -3.25 -1.47; Si 1.81 3.33 -1.47; Si -1.98 -3.23 -1.47; Si -1.96 3.34 -1.49; Si -3.88 0.03 -1.49"}, "rearranged structure": {"energy_over_the_lowest_site_eV": -0.995, "place": "beneath the surface", "nearest_neighbours_A": "3 Si at 2.43, 1 Si at 2.45, 1 Si at 2.70, 2 Si at 2.71, 3 Si at 2.73", "height_over_the_clean_slab's_outermost_atom_A": -3.98, "most_displaced_atom_of_the_slab": "Si, by 0.10 Å", "adatom's_Bader_charge_e": -0.49, "adatom's_Hirshfeld_moment_muB": 0.33, "cell's_moment_muB": 1.0, "atoms_around_the_adatom_A": "Re 0.00 0.00 0.00; Si 0.00 -2.29 -0.80; Si -1.98 1.15 -0.80; Si 1.99 1.15 -0.80; Si 0.00 0.00 2.45; Si -1.93 -1.11 -1.52; Si 0.00 2.24 -1.53; Si 1.94 -1.12 -1.53; Si -1.91 1.11 1.60; Si 0.00 -2.21 1.60; Si 1.91 1.10 1.61; F -0.01 -0.01 4.05"}}, "in_the_other_searches": {"PBEsol": {"lowest site": {"nearest_neighbours_A": "3 Si at 2.38, 3 Si at 2.41", "size_of_the_adatom's_moment_muB": 0.19}, "saddle of the easiest hop": {"nearest_neighbours_A": "1 Si at 2.21, 1 Si at 2.31, 1 Si at 2.35", "size_of_the_adatom's_moment_muB": 0.81}}}, "clean_surface": {"band_edges_on_a_Γ_centred_3x3_mesh_from_the_vacuum_eV": {"r²SCAN+rVV10": [-6.69, -5.53], "HSE06+D3(BJ)": [-7.07, -5.48]}, "the_same_at_the_k_points_of_the_adatom's_runs,_which_can_miss_the_edges": {"r²SCAN+rVV10": [-6.69, -5.53], "HSE06+D3(BJ)": [-7.07, -5.47]}}, "free_atom": {"moment_muB": {"r²SCAN+rVV10": 5.0, "rev-vdW-DF2": 5.0, "PBEsol": 5.0, "HSE06+D3(BJ)": 5.0}}, "notes_on_the_results": {"doubts": ["The search met a structure in which the atom has gone beneath the surface, or displaced or reacted with its atoms, and which is 0.99 eV lower in r²SCAN+rVV10 and 1.08 eV lower in PBEsol. So any barriers are those of a metastable adatom, and the barrier to that structure, which wasn't calculated, may be lower.", "In r²SCAN+rVV10 and PBEsol a path between sites that is lower than the hop leads down into a rearranged structure, on the corrected potential. It wasn't counted as a hop, so the atom may well sink or react before it hops, and no rates are given.", "In r²SCAN+rVV10 the rearranged structure has partly filled or nearly touching levels, so the energy and moment there may depend on the cell and the k-mesh, and no polaron was sought.", "For the lowest site, the program warned in HSE06+D3(BJ) that D3's coefficients switch near this geometry, which affects the adsorption energy."]}, "run_times": ["r²SCAN+rVV10 relaxation of a clean slab (72 atoms): 74 s on 16 vCPUs (AMD EPYC).", "search for sites and paths on the learned potential PET-MAD-S v1.6.0 (73 atoms): 277 s on 8 vCPUs (AMD EPYC).", "r²SCAN+rVV10 single points that steer the search in the DFT code, 10 runs (73 atoms): 14 to 23 s each on one H100.", "search for sites and paths on the learned potential PET-MAD-S v1.6.0, corrected to the DFT points so far, 14 runs (73 atoms): 162 to 3,066 s each on 8 vCPUs (AMD EPYC, Intel Xeon).", "search for sites and paths on the learned potential PET-MAD-S v1.6.0, corrected to the DFT points so far (73 atoms): 754 s on 16 vCPUs (AMD EPYC).", "r²SCAN+rVV10 points that settle a minimum, and its search for lower states, in the DFT code, 7 runs (73 atoms): 32 to 83 s each on one H100.", "r²SCAN+rVV10 points that settle a saddle, and its search for lower states, in the DFT code, 4 runs (73 atoms): 39 to 83 s each on one H100.", "search for sites between the caps, on the learned potential PET-MAD-S v1.6.0 (73 atoms): 74 s on 16 vCPUs (AMD EPYC).", "search for sites between the caps, on the learned potential PET-OMat-S v1.0.0 (73 atoms): 49 s on 16 vCPUs (AMD EPYC).", "r²SCAN+rVV10 single point of a clean slab, with the search for lower states, in the DFT code (72 atoms): 52 s on 16 vCPUs (AMD EPYC).", "r²SCAN+rVV10 states of a free atom in the DFT code (1 atoms): 43 s on 8 vCPUs (AMD EPYC).", "r²SCAN+rVV10 single point of a clean slab, for its band edges, in the DFT code (72 atoms): 9 s on one H200.", "r²SCAN+rVV10 single points for the adatom's vibrations in the DFT code, 2 runs (73 atoms): 23 to 28 s each on one H100.", "rev-vdW-DF2 relaxation of a clean slab, 2 runs (72 atoms): 16 to 64 s each on 16 vCPUs (AMD EPYC).", "rev-vdW-DF2 single point of a clean slab, with the search for lower states, in the DFT code (72 atoms): 41 s on 16 vCPUs (AMD EPYC).", "rev-vdW-DF2 states of a free atom in the DFT code (1 atoms): 25 s on 8 vCPUs (AMD EPYC).", "rev-vdW-DF2 points that settle a minimum, and its search for lower states, in the DFT code, 2 runs (73 atoms): 48 to 54 s each on one H100.", "rev-vdW-DF2 points that settle a saddle, and its search for lower states, in the DFT code (73 atoms): 48 s on one H100.", "PBEsol relaxation of a clean slab, 2 runs (72 atoms): 12 to 57 s each on 16 vCPUs (AMD EPYC).", "PBEsol single point of a clean slab, with the search for lower states, in the DFT code (72 atoms): 44 s on 16 vCPUs (AMD EPYC).", "PBEsol states of a free atom in the DFT code (1 atoms): 14 s on 8 vCPUs (AMD EPYC).", "PBEsol points that settle a minimum, and its search for lower states, in the DFT code, 8 runs (73 atoms): 30 to 88 s each on one H100.", "PBEsol points that settle a saddle, and its search for lower states, in the DFT code (73 atoms): 43 s on one H100.", "PBEsol single points that steer the search in the DFT code, 3 runs (73 atoms): 13 to 16 s each on one H100.", "HSE06+D3(BJ) single point of a clean slab, with the search for lower states, in the DFT code (72 atoms): 25 s on one H200.", "HSE06+D3(BJ) states of a free atom in the DFT code (1 atoms): 29 s on 8 vCPUs (AMD EPYC).", "HSE06+D3(BJ) single point of a clean slab, for its band edges, in the DFT code (72 atoms): 13 s on one H200.", "HSE06+D3(BJ) single points, with the search for lower states, in the DFT code (73 atoms): 74 s on one H100."]}